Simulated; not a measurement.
{"formula": "BaZn2As2", "space_group": "Pnma", "property": "point defect", "of": {"defect": "Ba on Zn's site", "site": ["Zn", "4c", 0.048, 0.25, 0.6172]}, "method": {"name": "r²SCAN supercell at one k-point, searched from several starting structures in PBEsol, corrected for its size, and set against HSE06's band edges", "program": "VASP 6.6.1, with our DFT code for the band edges and the permittivity, and pydefect 0.10.1 for the correction", "known_error": "This sort of defect wasn't checked systematically, but donors' levels deeper than 0.1 eV were 0.4 eV from measured ones on average, and anion vacancies' 0.6 eV; formation energies were 0.5 eV off for Schottky and Frenkel pairs, nearly all in halides, and a like calculation of neutral oxygen vacancies was 0.8 eV off."}, "notes": ["An electron that might trap itself beside it wasn't sought. Only the nearest neighbours are listed, so longer bonds may be left out."], "caution": "Some of these results are doubtful; see the notes after them.", "values": {"host_band_gap_eV": 0.78, "stable_charges": [0], "transition_levels": [], "formation_energy_with_fermi_level_at_valence_band_top_eV": {"0": 2.73}, "formation_energy_with_fermi_level_in_mid_gap_eV": 2.73, "growth_for_these_energies": {"favours_the_defect": "most", "chemical_potentials_from_elements_at_0_K_eV": {"Ba": -1.73, "Zn": -0.1}, "in_equilibrium_with": ["solid Ba₂ZnAs₂ from the Materials Project"]}, "opposite_growth": {"chemical_potentials_from_elements_at_0_K_eV": {"Ba": -3.1, "Zn": 0.0}, "in_equilibrium_with": ["solid Zn₃As₂ from the Materials Project"], "adds_to_formation_energy_eV": 1.46}}, "structure": {"cell": {"a": 10.032, "b": 4.246, "c": 10.874}, "sites": [["Ba", "4c", 0.247, 0.25, 0.3262], ["Zn", "4c", 0.048, 0.25, 0.6172], ["Zn", "4c", 0.099, 0.25, 0.0505], ["As", "4c", 0.3504, 0.25, 0.0399], ["As", "4c", 0.4788, 0.25, 0.6595]], "relaxed_in": "r²SCAN", "starting_structure": "a measured one from the Crystallography Open Database"}, "ground_state": {"method": "r²SCAN", "program": "our DFT code", "energy_above_hull_meV_per_atom": 0, "magnetic_order": "none"}, "notes_on_the_results": {"notes": ["Charges from +2 to −2 were calculated, in a supercell of 60 atoms whose images lie 10.0 Å apart. There, at one mean-value k-point, away from Γ, VASP relaxed 16 defect structures with PBEsol, and then, with r²SCAN, the best at each charge that the defect held. A relaxation stops, often at its first step in the second functional, once it is predicted to gain under 4 meV more in the first or 8 meV in the second, and that gain is counted. One that runs out of steps may have up to 50 meV left. The size correction (after Kumagai and Oba) uses a static permittivity of 19 to 24 by axis, from our DFT code's perturbation theory with r²SCAN. That functional gives this crystal a direct gap of only 0.54 eV, so the permittivity is a rough one, from a coarse k-mesh that avoids the points of high symmetry. Of two sites it is on the one that is lowest at a charge of 0, by 0.33 eV in PBEsol. Its other charges were started only there, and on another site its levels may differ.", "Aligned by the mean electrostatic potential, HSE06's valence-band top lies 0.17 eV below r²SCAN's, and its conduction-band bottom 0.10 eV above r²SCAN's, whose gap is 0.51 eV with the supercell's settings. Unless it is said below, a deep level stays put while those edges move, so its depth changes by that edge's shift.", "The defect is neutral at every Fermi level, with no level in the gap.", "At a charge of 0, it has 4 As at 2.91 to 3.05 Å, where Zn had 4 As at 2.50 to 2.62 Å, and lies 0.3 Å off the site.", "The supercell's shape and volume were held, and the strain around this Ba reaches its images, so the formation energies may be too high or too low.", "The remaining notes are on the crystal's structure and ground state.", "Learned potentials relaxed some other structures of this formula and put them higher, and DFT didn't calculate them, so one may still be lower.", "At its size, the gap in r²SCAN is typically 20 to 40% too narrow, by our tests, and can be under half the real one."]}, "run_times": {"this_property": ["Our DFT code, r²SCAN single point (20 atoms, 24 k-points): 17 s on 4 vCPUs (Intel Xeon 6975P-C).", "Our DFT code, HSE06 single point (20 atoms, 32 k-points): 1.8 min on 32 vCPUs (AMD EPYC).", "Our DFT code, r²SCAN single point with band energies (20 atoms, 63 k-points, bands at 4 k-points): 18 s on 4 vCPUs (AMD EPYC 9R45).", "Our DFT code, r²SCAN DFPT permittivity and Born charges with their ground state (20 atoms, 20 k-points): 46 s on one H100 GPU.", "Our DFT code, r²SCAN DFPT Γ-point phonons with their ground state (20 atoms, 20 k-points): 24 min on 16 vCPUs (AMD EPYC).", "pydefect, finite-size charge corrections, 12 runs: 2 to 3 s each on 4 vCPUs (AMD EPYC), summing to 33 s.", "Its runs, timed or not, include those on the perfect crystal, and any on an element, but not those behind its hull of competing phases."]}}